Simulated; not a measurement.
{"formula": "Sc8FeSn2", "space_group": "Immm", "property": "electric field gradients and quadrupole couplings", "method": {"name": "r²SCAN", "program": "dft", "known_error": "In our tests on 74 crystals, none a known magnet or with a U, 83 quadrupole couplings lay typically 10% from the measured ones, but small ones can be far off, and in four salts with nearly degenerate d orbitals Fe's Mössbauer splittings were mostly 1.6 to 3 times too large."}, "notes": ["The gradients are for atoms at rest. Vzz is the tensor's principal value of largest size. A coupling is the size of eQVzz/h, for the isotope's tabulated quadrupole moment Q (Stone, IAEA, INDC(NDS)-0833, 2021). A site's number counts its element's sites in the structure's order.", "Spin–orbit coupling is left out, which can move the gradients at and beside Sn. In our tests it moved some heavy elements' by next to nothing, and Bi's in Bi₂Se₃ by over half.", "The gradients are those of the magnetic state, whose order, uneven filling of the orbitals or slight distortion can give a site a gradient or an asymmetry that the structure's symmetry forbids. Where it makes a site's atoms differ, the largest is given. An NQR line leaves out the hyperfine field of that order, which would split it.", "The remaining notes are on the crystal's structure and ground state.", "r²SCAN puts the magnetic metals Cr, Fe and Co too low in energy beside many of their compounds, so one that has been made can seem unstable, most of all where that element is among its competing phases.", "r²SCAN can give a metal moments that are too large, or that the real one lacks, and can choose the wrong order."], "caution": "Some of these results are doubtful; see the notes after them.", "structure": {"cell": {"a": 5.085, "b": 6.48, "c": 14.668}, "sites": [["Sc", "4g", 0, 0.2446, 0], ["Sc", "4i", 0, 0, 0.1881], ["Sc", "8l", 0, 0.2419, 0.3753], ["Fe", "2b", 0, 0.5, 0.5], ["Sn", "4j", 0.5, 0, 0.3142]], "relaxed_in": "r²SCAN", "starting_structure": "a calculated one from the Alexandria database"}, "values": {"sites": {"Sc1": {"Vzz_1e21_V_per_m2": -1.15, "asymmetry": 0.56, "Vzz_axis": "along a", "isotope": "45Sc", "quadrupole_coupling_size_MHz": 6.11, "highest_NQR_line_MHz": 1.27}, "Sc2": {"Vzz_1e21_V_per_m2": 1.68, "asymmetry": 0.66, "Vzz_axis": "along b (towards a neighbouring Sn)", "isotope": "45Sc", "quadrupole_coupling_size_MHz": 8.96, "highest_NQR_line_MHz": 1.83}, "Sc3": {"Vzz_1e21_V_per_m2": -2.62, "asymmetry": 0.75, "Vzz_axis": "towards a neighbouring Fe", "isotope": "45Sc", "quadrupole_coupling_size_MHz": 13.9, "highest_NQR_line_MHz": 2.81}, "Fe": {"Vzz_1e21_V_per_m2": 3.66, "asymmetry": 0.66}, "Sn": {"Vzz_1e21_V_per_m2": -3.75, "asymmetry": 0.31}}}, "ground_state": {"method": "r²SCAN", "program": "dft", "energy_above_hull_meV_per_atom": 65, "magnetic_order": "ferrimagnetic"}, "notes_on_the_results": {"notes": ["At Fe and Sn, a coarser mesh of k-points may change the gradient by up to a quarter, or by 0.04 × 10²¹ V/m² where it is small."]}, "run_times": {"this_property": ["r²SCAN single point with electric field gradients, 2 runs (11 atoms, spin-polarised): 61 s (432 k-points) and 85 s (960 k-points) on 16 vCPUs (AMD EPYC)."]}}